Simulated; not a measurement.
{"formula": "SnGeTe2", "space_group": "Pnma", "property": "relaxed structure and formation energy", "method": {"name": "r²SCAN+rVV10", "program": "dft", "known_error": "On layered crystals in our tests, it missed measured formation enthalpies by 0.08 eV per atom and volumes by 1.9% on average. Its competing phases and elements may have used any of our builds. Put on one zero, their energies agreed within 0.13 meV per atom in nine of ten, but about one magnetic run in fifty ended in another state."}, "notes": ["The values with spin–orbit coupling rest on a further run, with no atom moved. All the others leave it out.", "The hull is built from a list of measured and predicted phases of these elements, in the same method. Most of those were relaxed by a learned potential and then loosely by DFT, which in a few left the potential's cell as it was.", "A label such as Te1 counts that element's sites, in the structure's order.", "The formation energy is relative to grey Sn, diamond Ge and trigonal Te."], "caution": "Some of these results are doubtful; see the notes after them.", "values": {"formation_energy_eV_per_atom": -0.067, "energy_above_hull_meV_per_atom": 109, "cohesive_energy_eV_per_atom": 3.2, "band_gap_eV": 0.3, "gap_is_direct": false, "least_direct_gap_eV": 0.73, "density_g_per_cm3": 5.51, "volume_Å3_per_atom": 33.63, "magnetic_order": "none", "formation_energy_with_spin_orbit_eV_per_atom": -0.059, "band_gap_with_spin_orbit_eV": 0.22, "least_direct_gap_with_spin_orbit_eV": 0.65, "dimensions_of_bonding": 2, "is_polar": false, "nearest_neighbours_Å": {"Ge–Te": 2.78, "Sn–Te": 2.94}, "neighbours": {"Sn": "6 Te (3 at 2.94 to 2.99 and 3 at 3.49 to 3.65 Å)", "Ge": "3 Te (2 at 2.78 and 1 at 2.80 Å) [GeTe₃ trigonal pyramid]", "Te1": "2 Ge at 2.78 Å and 4 Sn (1 at 2.99, 1 at 3.49 and 2 at 3.65 Å)", "Te2": "1 Ge at 2.80 Å and 2 Sn at 2.94 Å"}, "shortest_distances_of_other_pairs_Å": {"Sn–Sn": 3.69}, "lowest_mixture_of_other_formulas": [{"formula": "GeTe", "space_group": "R-3m", "share_of_atoms": 0.5, "formation_energy_eV_per_atom": -0.069, "structure_is_from": "Alexandria"}, {"formula": "SnTe", "space_group": "Fm-3m", "share_of_atoms": 0.5, "formation_energy_eV_per_atom": -0.283, "structure_is_from": "the Materials Project"}], "energy_above_that_mixture_meV_per_atom": 109}, "structure": {"cell": {"a": 6.444, "b": 4.175, "c": 19.996}, "sites": [["Sn", "4c", 0.156, 0.25, 0.057], ["Ge", "4c", 0.3279, 0.25, 0.8365], ["Te", "4c", 0.1172, 0.25, 0.4266], ["Te", "4c", 0.3943, 0.25, 0.6592]], "relaxed_in": "r²SCAN+rVV10", "before_relaxation": {"source": "a calculated one from the Alexandria database", "space_group": "Pnma", "cell": {"a": 6.477, "b": 4.322, "c": 19.593}, "sites": [["Sn", "4c", 0.1654, 0.25, 0.0582], ["Ge", "4c", 0.3195, 0.25, 0.8356], ["Te", "4c", 0.1299, 0.25, 0.4273], ["Te", "4c", 0.3819, 0.25, 0.6629]]}}, "notes_on_the_results": {"notes": ["DFT reaches this structure both by itself and after a learned potential has taken the relaxation's first steps. No distortion of lower symmetry was looked for, except any that an order of spins or orbitals brings, so the crystal may be unstable against one.", "With a gap as narrow as this crystal's, r²SCAN+rVV10 can put the wrong valley lowest, as it does in Ge.", "In a separate calculation of its elastic constants at 0 K, a strain lowered the structure's energy, so it came out mechanically unstable. These values are for it undistorted.", "Through its 6 Te, Sn shares edges with 6 Sn and 3 Ge, and corners with 2 Sn (Sn–Te–Sn 168°) and 4 Ge. Through its 3 Te, Ge shares edges with 3 Sn, and corners with 4 Sn and 2 Ge (Ge–Te–Ge 97°).", "The strongest bonds, judged by their lengths, form layers, and the shortest contact between those is Ge–Te at 3.57 Å.", "Another structure of this formula, one from Alexandria in space group R-3m, lies 73 meV per atom below the crystal. That structure has a formation energy of −0.140 eV per atom and 29.1 Å³ per atom, and is listed with 4 atoms in its primitive cell. On its own mesh of k-points, that structure's gap is 0.2 eV in r²SCAN+rVV10 (a full calculation, which looks between those k-points, may find it up to 1 eV narrower, or closed).", "No moments survive from a start with parallel spins.", "The band gap is indirect, from a point near k = (0.25, 0, 0.21) to a point near k = (0, 0.39, 0). The least direct gap lies at a point near k = (0.27, 0, 0.22). Here k is in the reciprocal axes of the conventional cell.", "In r²SCAN+rVV10, a gap as narrow as this crystal's is often half the real one, or less."]}, "run_times": {"relaxation_and_ground_state": ["The learned potential PET-MAD, first guess at the structure, which DFT may not use (16 atoms): 12 s on 4 vCPUs (AMD EPYC).", "r²SCAN+rVV10 single point, 5 runs (16 atoms): from 12 s (24 k-points, light settings) to 27 s (18 k-points, spin-polarised) on 4 vCPUs (AMD EPYC), summing to 99 s.", "r²SCAN+rVV10 relaxation, 4 runs (16 atoms): from 12 s (18 k-points, 7 steps) to 38 s (30 k-points, 11 steps) on 16 vCPUs (AMD EPYC), summing to 79 s.", "r²SCAN+rVV10 single point with band energies, 5 runs (16 atoms, 48 k-points): from 12 s (bands at 25 k-points) to 22 s (bands at 71 k-points) on 16 vCPUs (AMD EPYC), summing to 83 s.", "r²SCAN+rVV10+SOC single point with band energies (16 atoms, 24 k-points, bands at 16 k-points): 27 s on 16 vCPUs (AMD EPYC).", "Together these used 58 vCPU-minutes."]}}